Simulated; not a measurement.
{"formula": "RbHgBrCl2", "space_group": "Cmcm", "property": "spin–orbit splittings at the band edges", "method": {"name": "r²SCAN with spin–orbit coupling", "program": "dft", "known_error": "In our tests on 11 semiconductors with no atom heavier than tellurium, r²SCAN's split-off energies were typically 5% under the measured ones (in Carrier and Wei, arXiv:cond-mat/0403409), while its gaps are usually too narrow, and its spin splittings have had only one test against measurement (Sakano et al., arXiv:1205.3005)."}, "notes": ["The bands, and so the gap, were made self-consistent with spin–orbit coupling, with no atom moved.", "The crystal has an inversion, which with time reversal keeps every level twofold, so no band's spins are split.", "Coordinates of k are in the reciprocal axes of the conventional cell.", "The remaining notes are on the crystal's structure and ground state.", "The gap of a halide in r²SCAN+rVV10 is typically 25 to 35% too narrow, by our tests."], "values": {"r²SCAN_gap_without_the_coupling_eV": 2.18, "r²SCAN_gap_with_the_coupling_eV": 2.12, "valence_top_at": "zone-boundary point k = (0, 1, 0)", "conduction_bottom_at": "Γ", "valence_spin_splitting_meV": 0, "valence_spin_splitting_coefficient_α_eV_Å": 0, "conduction_spin_splitting_meV": 0, "conduction_spin_splitting_coefficient_α_eV_Å": 0}, "structure": {"cell": {"a": 4.386, "b": 16.229, "c": 8.757}, "sites": [["Rb", "4c", 0, 0.2923, 0.25], ["Hg", "4a", 0, 0, 0], ["Br", "4c", 0, 0.5044, 0.25], ["Cl", "8f", 0, 0.1482, 0.5027]], "relaxed_in": "r²SCAN+rVV10", "starting_structure": "a calculated one from the Alexandria database"}, "ground_state": {"method": "r²SCAN+rVV10", "program": "dft", "energy_above_hull_meV_per_atom": 33, "magnetic_order": "none"}, "notes_on_the_results": {"notes": ["Without the coupling, the valence edge at the zone-boundary point k = (0, 1, 0) has three levels within 497 meV. With it, the second pair of levels there lies 213 meV lower than the first, and the third 644 meV lower. The closest fit to one threefold level has a split-off energy of 378 meV. That doesn't count as a value, since levels so far apart may be unrelated, and fit by chance.", "Without the coupling, the conduction edge isn't a threefold level that lies clear of the other bands, so it gets no split-off energy."]}, "run_times": {"this_property": ["r²SCAN single point, 2 runs (10 atoms): 11 s (40 k-points) and 30 s (144 k-points) on 4 vCPUs (Intel Xeon).", "r²SCAN single point with band energies, 2 runs (10 atoms, 40 k-points): 19 s (bands at 45 k-points) and 27 s (bands at 24 k-points) on 4 vCPUs (Intel Xeon).", "r²SCAN+SOC single point with band energies (10 atoms, 40 k-points, with a search for the band edges over many further k-points): 14 s on 16 vCPUs (Intel Xeon).", "Together these used 9.5 vCPU-minutes."]}}